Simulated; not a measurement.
{"formula": "K2MgH4", "space_group": "I4/mmm", "property": "point defect", "of": {"defect": "H vacancy", "site": ["H", "4e", 0, 0, 0.1479]}, "method": {"name": "HSE06 supercell at one k-point, with the atoms held where r²SCAN left them after a search in PBEsol, and corrected for its size", "program": "VASP 6.6.1, with our DFT code for the band gap and the permittivities, and pydefect 0.10.1 for the correction", "known_error": "Seven anion vacancies' levels were 0.5 eV from measured ones on average."}, "notes": ["The remaining notes are on the crystal's structure and ground state.", "The gap in r²SCAN is typically 20 to 30% too narrow, by our tests."], "caution": "Some of these results are doubtful; see the notes after them.", "values": {"host_band_gap_eV": 4.51, "stable_charges": [1, 0, -1], "transition_levels": [{"charges": "+1/0", "above_valence_band_eV": 2.77, "below_conduction_band_eV": 1.74}, {"charges": "0/-1", "above_valence_band_eV": 4.09, "below_conduction_band_eV": 0.42}]}, "structure": {"cell": {"a": 4.009, "c": 13.529}, "sites": [["K", "4e", 0, 0, 0.3558], ["Mg", "2a", 0, 0, 0], ["H", "4c", 0, 0.5, 0], ["H", "4e", 0, 0, 0.1479]], "relaxed_in": "r²SCAN", "starting_structure": "a measured one, of the deuterated compound, from the Crystallography Open Database"}, "ground_state": {"method": "r²SCAN", "program": "our DFT code", "energy_above_hull_meV_per_atom": 0, "magnetic_order": "none"}, "notes_on_the_results": {"notes": ["Charges from +1 to −1 were calculated, in a supercell of 63 atoms whose images lie 10.9 Å apart. There, at one mean-value k-point, away from Γ, VASP relaxed six defect structures with PBEsol, and then, with r²SCAN, the best at each charge that the defect held. A relaxation stops, often at its first step in the second functional, once it is predicted to gain under 4 meV more in the first or 8 meV in the second, and that gain is counted. One that runs out of steps may have up to 50 meV left. The size correction (after Kumagai and Oba) uses a static permittivity of 6.4 to 7.6 by axis. Of two sites it is on the one that is lowest at a charge of +1, by 0.10 eV in PBEsol. Its other charges were started only there, and on another site its levels may differ.", "VASP then ran HSE06 on three of the defect's structures and on the perfect cell, with the atoms held. Those are the states that were stable in r²SCAN or might become so, and the hybrid hasn't tested any other charge. The valence-band top is the perfect cell's highest level, moved by r²SCAN's step from its k-point to the true top, and the gap of 4.5 eV is HSE06's by our DFT code.", "As the Fermi level rises through the gap, the defect's charge goes from +1 to 0, then −1. (+1/0) lies 2.77 eV above the valence-band top and 1.74 eV below the conduction-band bottom. (0/−1) lies 4.09 eV above the valence-band top and 0.42 eV below the conduction-band bottom.", "Counting from the valence-band top, the study from r²SCAN's energies, in the same gap, has (+1/0) at 2.70 eV; (0/−1) at 4.16 eV.", "At a charge of +1, its nearest Mg (at first 2.00 Å away) moves about 0.3 Å outwards. At a charge of 0, with one unpaired electron and 81% of the atoms' spin on five K and one Mg, its nearest Mg (at first 2.00 Å away) moves about 0.1 Å outwards. At a charge of −1, its nearest Mg (at first 2.00 Å away) moves about 0.15 Å inwards.", "HSE06 often makes so wide a gap too narrow, by a few tenths of an eV or, in the widest, by over 2 eV, so levels may lie further from one edge or both than is given, and one just inside the true gap may be missed."]}, "run_times": {"this_property": ["Our DFT code, r²SCAN single point (7 atoms, 100 k-points): 4 s on 4 vCPUs (AMD EPYC).", "Our DFT code, HSE06 single point with band energies (7 atoms, 75 k-points, bands at 5 k-points): 17 s on 16 vCPUs (AMD EPYC).", "Our DFT code, r²SCAN single point with band energies (7 atoms, 147 k-points, bands at 4 k-points): 4 s on 4 vCPUs (AMD EPYC).", "Our DFT code, r²SCAN DFPT Γ-point phonons, permittivity and Born charges with their ground state (7 atoms, 100 k-points, further k-points of its own for the field's response): 17 s on 4 vCPUs (AMD EPYC).", "pydefect, finite-size charge corrections, 7 runs: 2 s each on 4 vCPUs, summing to 14 s.", "Its runs, timed or not, include those on the perfect crystal, and the semilocal search for the defect's structures."]}}